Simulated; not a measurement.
{"formula": "Mg4MnTe4S", "space_group": "I-4", "property": "band gap and magnetic moments under pressure", "method": {"name": "r²SCAN+rVV10, from cells of slightly less and more volume with the shape and atoms relaxed, at 0 K", "program": "dft", "known_error": "In our tests of r²SCAN on nine mostly stiff crystals without moments, the gap's dE/d ln V was on average 1.0 eV from the measured one and its dE/dP 7 meV per GPa, though a soft crystal's error per GPa can be many times that, and those tests say nothing of a magnet's slopes."}, "notes": ["The slopes leave out spin–orbit coupling, which can change them.", "The remaining notes are on the crystal's structure and ground state.", "Without a U, the gap in r²SCAN+rVV10 of a compound with moments on an open d shell can be several times too narrow.", "With spin–orbit coupling a gap in r²SCAN+rVV10 is usually too narrow, so it needn't be nearer the real one than the gap without.", "r²SCAN+rVV10 can choose the wrong magnetic order, or give one to a crystal that really has none."], "values": {"gap_slope_with_pressure_meV_per_GPa": -41.4, "gap_slope_with_log_volume_eV": 1.79, "least_direct_gap_slope_with_log_volume_eV": 1.75, "log_moment_slope_with_log_volume": 0.04, "hydrostatic_bulk_modulus_GPa": 43.2}, "structure": {"cell": {"a": 9.867, "c": 6.258}, "sites": [["Mg", "8g", 0.0913, 0.3147, 0.4736], ["Mn", "2a", 0, 0, 0], ["Te", "8g", 0.0997, 0.7963, 0.7529], ["S", "2c", 0, 0.5, 0.25]], "relaxed_in": "r²SCAN+rVV10", "starting_structure": "a calculated one, made by putting other elements into a structure from the Materials Project or the Crystallography Open Database and relaxing it with the learned potential PET-OMat"}, "ground_state": {"method": "r²SCAN+rVV10", "program": "dft", "energy_above_hull_meV_per_atom": 36, "band_gap_eV": 2.6, "band_gap_with_spin_orbit_eV": 2.42, "magnetic_order": "antiferromagnetic"}, "notes_on_the_results": {"notes": ["With 2% less and more volume (steps of 0.02 in ln V), and the shape and atoms relaxed, in the same magnetic order, the pressure changes by +0.90 and −0.83 GPa, which is a bulk modulus of 43.2 GPa. Each 1% of volume changes a by 0.34% and c by 0.32%.", "The r²SCAN+rVV10 gap changes by −37 meV when squeezed and by +35 meV when stretched, so dE/d ln V is 1.79 eV and dE/dP is −41.4 meV per GPa.", "The least direct gap changes by −36 meV when squeezed and by +34 meV when stretched, so its dE/d ln V is 1.75 eV and its dE/dP is −40.4 meV per GPa.", "The integral of the spin density's size, which is 0.50 μB per atom, changes by −0.08% when squeezed and by +0.08% when stretched, so d ln m/d ln V is 0.04."]}, "run_times": {"this_property": ["r²SCAN+rVV10 relaxation in a fixed cell, 5 runs (20 atoms, 72 k-points, spin-polarised): from 17 s (1 step) to 38 s (3 steps) on 16 vCPUs (AMD EPYC), summing to 2.5 min.", "r²SCAN+rVV10 single point with band energies, 3 runs (20 atoms, 72 k-points, spin-polarised): from 44 s (bands at 48 k-points) to 54 s (bands at 49 k-points) on 16 vCPUs (AMD EPYC), summing to 2.4 min.", "Together these used 77 vCPU-minutes."]}}